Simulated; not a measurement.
{"formula": "LiYCr2O8", "space_group": "I-4m2", "property": "relaxed structure and formation energy", "method": {"name": "r²SCAN", "program": "dft", "known_error": "On oxides and halides in our tests, it missed measured formation enthalpies by 0.07 eV per atom and volumes by 1% on average. Its competing phases and elements may have used any of our builds. Put on one zero, their energies agreed within 0.13 meV per atom in nine of ten, but about one magnetic run in fifty ended in another state."}, "notes": ["A learned potential took the relaxation's first steps, and DFT finished it. No distortion of lower symmetry was looked for, except any that an order of spins or orbitals brings, so the crystal may be unstable against one.", "The hull is built from a list of measured and predicted phases of these elements, in the same method. Most of those were relaxed by a learned potential and then loosely by DFT, which in a few left the potential's cell as it was.", "In our tests the cohesive energies of 22 transition metals missed by 0.4 eV per atom on average, and a compound carries its elements' errors in proportion.", "A label such as Cr1 counts that element's sites, in the structure's order.", "Our list of phases has no other structure of this formula, so none was compared.", "The gap in r²SCAN is typically 20 to 30% too narrow, by our tests."], "structure": {"cell": {"a": 7.042, "c": 6.145}, "sites": [["Li", "2a", 0, 0, 0], ["Y", "2c", 0, 0.5, 0.25], ["Cr", "2b", 0, 0, 0.5], ["Cr", "2d", 0, 0.5, 0.75], ["O", "8i", 0.1863, 0, 0.6584], ["O", "8i", 0.3172, 0, 0.0838]], "relaxed_in": "r²SCAN", "before_relaxation": {"source": "a calculated one, made by putting other elements into a structure from the Materials Project or the Crystallography Open Database and relaxing it with the learned potential PET-OMat", "space_group": "I-4m2", "cell": {"a": 7.109, "c": 6.204}, "sites": [["Li", "2a", 0, 0, 0], ["Y", "2c", 0, 0.5, 0.25], ["Cr", "2b", 0, 0, 0.5], ["Cr", "2d", 0, 0.5, 0.75], ["O", "8i", 0.1867, 0, 0.6587], ["O", "8i", 0.3177, 0, 0.0824]]}}, "values": {"formation_energy_eV_per_atom": -2.385, "energy_above_hull_meV_per_atom": 3, "cohesive_energy_eV_per_atom": 5.34, "band_gap_eV": 2.39, "gap_is_direct": true, "least_direct_gap_eV": 2.39, "density_g_per_cm3": 3.57, "volume_Å3_per_atom": 12.7, "magnetic_order": "none", "dimensions_of_bonding": 3, "is_polar": false, "nearest_neighbours_Å": {"Cr–O": 1.63, "Y–O": 2.28, "Li–O": 2.29}, "neighbours": {"Li": "8 O (4 at 2.29 and 4 at 2.48 Å) [distorted LiO₈ triangular dodecahedron]", "Y": "8 O (4 at 2.28 and 4 at 2.42 Å) [distorted YO₈ triangular dodecahedron]", "Cr1": "4 O at 1.63 Å [CrO₄ tetrahedron]", "Cr2": "4 O at 1.64 Å [CrO₄ tetrahedron, angles 103 to 113°]", "O1": "1 Cr at 1.63 Å, 1 Y at 2.28 Å and 1 Li at 2.48 Å", "O2": "1 Cr at 1.64 Å, 1 Li at 2.29 Å and 1 Y at 2.42 Å"}, "shortest_distances_of_other_pairs_Å": {"Li–Cr": 3.07, "Y–Cr": 3.07, "Li–Y": 3.84, "Cr–Cr": 3.84}, "lowest_mixture_of_other_formulas": [{"formula": "Y2Cr3O12", "space_group": "Pba2", "share_of_atoms": 0.708, "formation_energy_eV_per_atom": -2.49, "structure_is_by_analogy": true}, {"formula": "Li2CrO4", "space_group": "R-3", "share_of_atoms": 0.292, "formation_energy_eV_per_atom": -2.143, "structure_is_from": "the Materials Project"}], "energy_above_that_mixture_meV_per_atom": 3}, "notes_on_the_results": {"notes": ["Through its 8 O, Li shares edges with 4 Y and 2 Cr, and corners with 4 Cr. Through its 8 O, Y shares edges with 4 Li and 2 Cr, and corners with 4 Cr. Through its 4 O, Cr1 shares edges with 2 Li, and corners with 4 Y. Through its 4 O, Cr2 shares edges with 2 Y, and corners with 4 Li.", "The formation energy is relative to bcc Li, hcp Y (ferromagnetic in r²SCAN, unlike the real metal; the moments lower that metal by about 40 meV per Y atom), antiferromagnetic bcc Cr and O₂ molecules.", "The relaxed crystal is itself among the listed phases, one built by analogy with a form of NaYCr₂O₈.", "No moments survive from a start with parallel spins.", "The band gap is direct, at Γ."]}, "run_times": {"relaxation_and_ground_state": ["r²SCAN single point, 2 runs (12 atoms): 11 s (4×4×4 k-mesh, spin-polarised) and 11 s (256 k-points) on 4 vCPUs (AMD EPYC).", "r²SCAN relaxation (12 atoms, 4×4×4 k-mesh, 6 steps): 12 s on 4 vCPUs (AMD EPYC).", "r²SCAN single point with band energies, 2 runs (12 atoms, 4×4×4 k-mesh): 6 s (bands at 3 k-points) and 11 s (bands at 60 k-points) on 4 vCPUs (AMD EPYC).", "Together these used 3.4 vCPU-minutes."]}}